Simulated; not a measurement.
{"material": "amorphous B₀.₆Y₀.₄O₁.₂₉N₀.₁₄ on Si₃Ge", "family": "amorphous insulators on silicon, germanium and other cubic channels", "design": {"channel": "Si3Ge", "host": "B", "guest": "Y", "share": 0.4, "nitrogen": 0.1}, "what": "one cell of amorphous B₀.₆Y₀.₄O₁.₂₉N₀.₁₄", "formula": "Y19B28N7O60", "method": "Quenched from the melt with the learned potential PET-MAD, which also gave the vibrations, and relaxed with its cell in r²SCAN (our DFT code). The gap with vibrations is from one snapshot, so its difference from the gap at rest is noisy. A gap is at Γ. It passes over one filled level for every 20 anions, and up to as many empty ones that are spread over fewer than ten atoms. The optical permittivity is from r²SCAN in VASP.", "check_against_measurements": {"summary": "This method failed its check, against internal photoemission from one group on 12 channels and photoemission from seven groups on silicon. Between channels, a change in the insulator's conduction edge over the channel's valence edge was 0.68 eV off (root mean square), where 0.5 was allowed and predicting no change gives 0.70. A change of insulator was 0.69 eV off for electrons, against 0.64, and 0.87 for holes, against 0.92. Without silica, both were about twice as far off as predicting no change. Against internal photoemission, the conduction edges of insulators other than silica lay 0.5 eV too low on silicon, on average, and 0.5 eV too high on germanium. Barriers for holes were 0.7 eV too high on average, and Al₂O₃'s and HfO₂'s on silicon 0.9 to 2.3 eV too high. Nine of the alloy channels weren't compared, SiGe among them. The channel's gap, which the barrier for electrons subtracts, is unchecked, as are the density, the permittivity and the bonds.", "properties": {}}, "caveats": ["By our own rule, a cell is partly crystallised if its cations' strongest Bragg peak is over half a perfect crystal's. Glassy ones have 0.15 to 0.4 of it, and some lie between.", "The hybrid's gaps of these glasses can miss those of real films by about 2 eV either way. Silica's is 9.9 eV against a measured 8.9 (Afanas'ev and Stesmans, 2000)."], "quench_ps": 14.7, "partly_crystallised": false, "density_g_cm3": 3.633, "optical_permittivity_zz": 3.115, "gap_ev": {"r2scan": 4.65, "hse06": 5.743, "dielectric_dependent_pbe0": 7.15, "dielectric_dependent_pbe0_with_vibrations": 6.652}, "cations": {"B": {"anions_around": 2.929, "median_bond_angstrom": 1.376}, "Y": {"anions_around": 7.158, "median_bond_angstrom": 2.36}}, "largest_force_left_ev_angstrom": 0.054, "structure_from_learned_potential": {"lattice_angstrom": [[11.298, 0.0, 0.0], [0.0, 11.298, 0.0], [0.0, 0.0, 11.298]], "sites_fractional": [["O", 0.6856, 0.2081, 0.2019], ["B", 0.1127, 0.0001, 0.3501], ["N", 0.2613, 0.0124, 0.0804], ["O", 0.2789, 0.3966, 0.8358], ["B", 0.2143, 0.8904, 0.8506], ["O", 0.5567, 0.9012, 0.6646], ["Y", 0.7275, 0.7686, 0.6019], ["Y", 0.4436, 0.3778, 0.9517], ["B", 0.845, 0.5254, 0.4867], ["O", 0.0422, 0.2124, 0.9446], ["O", 0.235, 0.0107, 0.3538], ["B", 0.5187, 0.3703, 0.412], ["O", 0.5424, 0.1023, 0.58], ["Y", 0.1163, 0.1583, 0.125], ["O", 0.8707, 0.9605, 0.4253], ["Y", 0.0613, 0.4312, 0.574], ["B", 0.5058, 0.146, 0.9382], ["B", 0.61, 0.7459, 0.0458], ["N", 0.8577, 0.0937, 0.5999], ["Y", 0.2965, 0.39, 0.3107], ["O", 0.2222, 0.0012, 0.7946], ["O", 0.0554, 0.2746, 0.6774], ["O", 0.6425, 0.3464, 0.4177], ["O", 0.867, 0.1191, 0.8653], ["O", 0.3801, 0.4045, 0.1346], ["Y", 0.4863, 0.7873, 0.7999], ["O", 0.4376, 0.0452, 0.9615], ["O", 0.6467, 0.9585, 0.4871], ["Y", 0.4784, 0.2723, 0.6553], ["N", 0.8183, 0.9024, 0.7314], ["O", 0.0777, 0.9256, 0.4435], ["Y", 0.5846, 0.1321, 0.3839], ["O", 0.6697, 0.5218, 0.2064], ["N", 0.8421, 0.3989, 0.4657], ["O", 0.2367, 0.4654, 0.4849], ["O", 0.4076, 0.8201, 0.3404], ["O", 0.1067, 0.663, 0.9875], ["B", 0.4563, 0.5122, 0.7118], ["Y", 0.425, 0.9101, 0.1799], ["O", 0.9691, 0.7443, 0.2002], ["O", 0.4478, 0.2759, 0.4356], ["B", 0.3565, 0.5235, 0.1179], ["B", 0.0107, 0.6818, 0.4422], ["O", 0.6821, 0.6461, 0.0278], ["B", 0.6465, 0.1596, 0.0964], ["B", 0.8425, 0.9976, 0.6707], ["Y", 0.7867, 0.369, 0.266], ["O", 0.1195, 0.4461, 0.2111], ["O", 0.5353, 0.7487, 0.1402], ["O", 0.8437, 0.3814, 0.9088], ["O", 0.3588, 0.5656, 0.0054], ["B", 0.3269, 0.0877, 0.0061], ["O", 0.8864, 0.6347, 0.8079], ["O", 0.1186, 0.6969, 0.396], ["B", 0.9471, 0.1361, 0.9531], ["B", 0.7308, 0.3546, 0.5128], ["O", 0.2332, 0.8163, 0.1446], ["O", 0.5486, 0.2058, 0.0396], ["O", 0.6978, 0.3164, 0.6196], ["B", 0.963, 0.8878, 0.4526], ["B", 0.303, 0.1037, 0.3046], ["O", 0.7912, 0.1457, 0.394], ["B", 0.886, 0.413, 0.0079], ["B", 0.6568, 0.5357, 0.0882], ["N", 0.9205, 0.4492, 0.1134], ["O", 0.9387, 0.7741, 0.485], ["O", 0.4774, 0.4661, 0.3597], ["O", 0.9415, 0.7959, 0.9942], ["Y", 0.2338, 0.5889, 0.8483], ["O", 0.3068, 0.9426, 0.6073], ["Y", 0.2733, 0.815, 0.4694], ["O", 0.8989, 0.4597, 0.6966], ["B", 0.5742, 0.9881, 0.5869], ["B", 0.0144, 0.3924, 0.1844], ["N", 0.1347, 0.8787, 0.9539], ["Y", 0.5077, 0.6541, 0.3208], ["Y", 0.7936, 0.9323, 0.9338], ["O", 0.0758, 0.5663, 0.7216], ["O", 0.6257, 0.4525, 0.0077], ["B", 0.9532, 0.5588, 0.7478], ["O", 0.983, 0.2842, 0.2283], ["B", 0.339, 0.5258, 0.5292], ["B", 0.9052, 0.795, 0.116], ["O", 0.6464, 0.7705, 0.4019], ["B", 0.2871, 0.0285, 0.6854], ["N", 0.4167, 0.4601, 0.6054], ["B", 0.2073, 0.8992, 0.0606], ["O", 0.4074, 0.6139, 0.76], ["O", 0.6087, 0.8299, 0.9572], ["O", 0.8077, 0.8638, 0.13], ["O", 0.2454, 0.2044, 0.2743], ["B", 0.8402, 0.0749, 0.4773], ["O", 0.9631, 0.5698, 0.4542], ["O", 0.4196, 0.0813, 0.2873], ["Y", 0.19, 0.2316, 0.8102], ["O", 0.0394, 0.0393, 0.2677], ["O", 0.6994, 0.0622, 0.0546], ["O", 0.3133, 0.1475, 0.6795], ["O", 0.6361, 0.6836, 0.7413], ["Y", 0.7147, 0.5408, 0.8346], ["O", 0.3268, 0.5861, 0.2191], ["O", 0.2837, 0.7979, 0.8202], ["B", 0.0617, 0.7724, 0.9717], ["O", 0.6301, 0.9561, 0.2837], ["O", 0.7611, 0.5948, 0.5272], ["B", 0.6381, 0.8868, 0.3829], ["O", 0.5362, 0.445, 0.7801], ["O", 0.3597, 0.6406, 0.4925], ["O", 0.9398, 0.0713, 0.0563], ["Y", 0.135, 0.651, 0.1917], ["O", 0.5119, 0.2056, 0.8382], ["Y", 0.8691, 0.264, 0.7257], ["Y", 0.8275, 0.0342, 0.2185], ["O", 0.2949, 0.2022, 0.988]]}, "structure_after_r2scan": {"lattice_angstrom": [[10.825, -0.184, -0.552], [-0.184, 11.546, -0.135], [-0.552, -0.135, 11.188]], "sites_fractional": [["O", 0.7122, 0.198, 0.1752], ["B", 0.1238, 0.0078, 0.3579], ["N", 0.244, 0.0164, 0.0999], ["O", 0.2601, 0.3883, 0.854], ["B", 0.2117, 0.8776, 0.8453], ["O", 0.5878, 0.9499, 0.7413], ["Y", 0.7829, 0.7326, 0.6126], ["Y", 0.4318, 0.3753, 0.9711], ["B", 0.8573, 0.5265, 0.4381], ["O", 0.0185, 0.1988, 0.9268], ["O", 0.2514, 0.023, 0.3627], ["B", 0.5401, 0.3837, 0.4176], ["O", 0.5606, 0.1289, 0.6316], ["Y", 0.1016, 0.163, 0.1315], ["O", 0.8817, 0.9494, 0.4346], ["Y", 0.06, 0.4196, 0.5614], ["B", 0.4716, 0.1459, 0.9322], ["B", 0.5937, 0.7467, 0.0352], ["N", 0.8675, 0.0797, 0.6091], ["Y", 0.3069, 0.406, 0.3264], ["O", 0.2236, 0.9853, 0.7876], ["O", 0.0571, 0.2708, 0.6723], ["O", 0.65, 0.3448, 0.3725], ["O", 0.8146, 0.1197, 0.8635], ["O", 0.4143, 0.4149, 0.1632], ["Y", 0.4665, 0.7814, 0.7475], ["O", 0.4143, 0.0534, 0.9831], ["O", 0.5879, 0.9666, 0.5226], ["Y", 0.4323, 0.2682, 0.6546], ["N", 0.8504, 0.8881, 0.7344], ["O", 0.0989, 0.929, 0.4483], ["Y", 0.6034, 0.1428, 0.4313], ["O", 0.6836, 0.5538, 0.2127], ["N", 0.8632, 0.402, 0.4265], ["O", 0.2236, 0.4986, 0.4699], ["O", 0.4358, 0.8139, 0.3512], ["O", 0.0952, 0.6625, 0.965], ["B", 0.4438, 0.4941, 0.741], ["Y", 0.4422, 0.9177, 0.1954], ["O", 0.9755, 0.7417, 0.1771], ["O", 0.4655, 0.2966, 0.4572], ["B", 0.3702, 0.5251, 0.1424], ["B", 0.0299, 0.6838, 0.4218], ["O", 0.6614, 0.6442, 0.0175], ["B", 0.6469, 0.1421, 0.0799], ["B", 0.864, 0.9831, 0.6767], ["Y", 0.7819, 0.3734, 0.2178], ["O", 0.1388, 0.451, 0.1967], ["O", 0.5453, 0.7613, 0.1409], ["O", 0.8269, 0.3977, 0.8802], ["O", 0.3397, 0.5562, 0.0283], ["B", 0.3093, 0.0944, 0.0342], ["O", 0.8661, 0.6193, 0.7642], ["O", 0.1341, 0.7076, 0.3718], ["B", 0.9144, 0.1309, 0.947], ["B", 0.7565, 0.3466, 0.4668], ["O", 0.2473, 0.8162, 0.1392], ["O", 0.5708, 0.204, 0.9977], ["O", 0.7279, 0.2904, 0.5631], ["B", 0.9817, 0.8836, 0.4561], ["B", 0.3154, 0.1179, 0.3136], ["O", 0.8082, 0.133, 0.3981], ["B", 0.8822, 0.4262, 0.9823], ["B", 0.6604, 0.5477, 0.0925], ["N", 0.929, 0.4617, 0.09], ["O", 0.9665, 0.7691, 0.4825], ["O", 0.5012, 0.4906, 0.4068], ["O", 0.9265, 0.7922, 0.9709], ["Y", 0.2323, 0.5832, 0.8494], ["O", 0.3427, 0.924, 0.6278], ["Y", 0.2905, 0.8179, 0.4617], ["O", 0.897, 0.4418, 0.6682], ["B", 0.5779, 0.0126, 0.6419], ["B", 0.0239, 0.4031, 0.1669], ["N", 0.1327, 0.8738, 0.9446], ["Y", 0.5636, 0.6586, 0.3272], ["Y", 0.7529, 0.9297, 0.9106], ["O", 0.0702, 0.5645, 0.7077], ["O", 0.643, 0.4447, 0.0317], ["B", 0.9447, 0.5433, 0.7204], ["O", 0.9838, 0.3003, 0.2097], ["B", 0.3113, 0.5473, 0.5605], ["B", 0.9009, 0.7922, 0.0939], ["O", 0.6675, 0.7929, 0.4461], ["B", 0.2859, 0.0109, 0.6837], ["N", 0.3599, 0.4628, 0.6412], ["B", 0.205, 0.9005, 0.0623], ["O", 0.4426, 0.5901, 0.8165], ["O", 0.5787, 0.8119, 0.9354], ["O", 0.801, 0.8566, 0.1108], ["O", 0.2519, 0.2158, 0.2902], ["B", 0.8575, 0.063, 0.4838], ["O", 0.9793, 0.5738, 0.4237], ["O", 0.4359, 0.099, 0.2992], ["Y", 0.1856, 0.213, 0.8161], ["O", 0.0376, 0.0466, 0.2781], ["O", 0.6561, 0.0272, 0.0662], ["O", 0.2815, 0.1246, 0.652], ["O", 0.6284, 0.6834, 0.7052], ["Y", 0.6847, 0.5551, 0.8333], ["O", 0.3489, 0.5913, 0.2413], ["O", 0.2733, 0.7826, 0.8141], ["B", 0.0507, 0.7706, 0.9529], ["O", 0.6339, 0.9622, 0.323], ["O", 0.7644, 0.5906, 0.4661], ["B", 0.6244, 0.8991, 0.4258], ["O", 0.535, 0.4137, 0.7792], ["O", 0.3409, 0.6659, 0.5711], ["O", 0.9169, 0.0735, 0.0537], ["Y", 0.1473, 0.6506, 0.17], ["O", 0.417, 0.2055, 0.8419], ["Y", 0.8666, 0.2567, 0.7221], ["Y", 0.8138, 0.019, 0.2219], ["O", 0.2779, 0.2079, 0.0231]]}, "run_times": ["r²SCAN and HSE06 on the channel's crystal in our DFT code (8 atoms): 120 s on 16 vCPUs (Intel Xeon).", "melt, quench and vibrations of the glass with PET-MAD, 6 runs (114 atoms): 2,441 to 2,933 s each on 4 vCPUs (AMD EPYC).", "r²SCAN relaxation of the glass in our DFT code, 6 runs (114 atoms): 241 to 974 s each on 16 vCPUs (AMD EPYC, Intel Xeon).", "levels of the glass in our DFT code, once with HSE06 and twice with dielectric-dependent PBE0, 6 runs (114 atoms): 187 to 387 s each on 16 vCPUs (AMD EPYC, Intel Xeon).", "melt and quench of the insulator on the channel with PET-MAD, 10 runs (237 atoms): 617 to 4,186 s each on 16 vCPUs (AMD EPYC, Intel Xeon).", "r²SCAN relaxation of the stack in our DFT code, 10 runs (237 atoms): 182 to 443 s each on 16 vCPUs (AMD EPYC, Intel Xeon)."]}